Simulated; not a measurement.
{"formula": "Au14InAl", "space_group": "Amm2", "property": "Mössbauer parameters", "of": {"nucleus": "197Au"}, "method": {"name": "r²SCAN", "program": "dft", "known_error": "Those of linear gold(I) were 11 to 38% too small, and those of square-planar gold(III) up to 1.9 mm/s off, most of all where the measured one is near zero."}, "notes": ["Spin–orbit coupling is left out, which can move the gradients at and beside Au and In. In our tests it moved some heavy elements' by next to nothing, and Bi's in Bi₂Se₃ by over half."], "caution": "Some of these results are doubtful; see the notes after them.", "structure": {"cell": {"a": 8.659, "b": 7.469, "c": 8.727}, "sites": [["Au", "2a", 0, 0, 0], ["Au", "2a", 0, 0, 0.4882], ["Au", "4c", 0.2295, 0, 0.2466], ["Au", "4c", 0.2616, 0, 0.7187], ["Au", "4d", 0, 0.2324, 0.743], ["Au", "4e", 0.5, 0.213, 0.2129], ["Au", "8f", 0.2649, 0.2282, 0.979], ["In", "2b", 0.5, 0, 0.4846], ["Al", "2b", 0.5, 0, 0.9346]], "relaxed_in": "r²SCAN", "starting_structure": "a calculated one from the Alexandria database"}, "values": {"sites": {"Au1": {"isomer_shift_mm_per_s": null, "quadrupole_splitting_mm_per_s": 0.43, "Vzz_1e21_V_per_m2": 3.96, "asymmetry": 0.44, "Vzz_axis": "along b"}, "Au2": {"isomer_shift_mm_per_s": null, "quadrupole_splitting_mm_per_s": -1.0, "Vzz_1e21_V_per_m2": -9.3, "asymmetry": 0.24, "Vzz_axis": "along c"}, "Au3": {"isomer_shift_mm_per_s": null, "quadrupole_splitting_mm_per_s": -0.42, "Vzz_1e21_V_per_m2": -3.59, "asymmetry": 0.78, "Vzz_axis": "at 46° to its shortest bond (to Au)"}, "Au4": {"isomer_shift_mm_per_s": null, "quadrupole_splitting_mm_per_s": 0.36, "Vzz_1e21_V_per_m2": 3.3, "asymmetry": 0.33, "Vzz_axis": "at 71° to its shortest bond (to Al)"}, "Au5": {"isomer_shift_mm_per_s": null, "quadrupole_splitting_mm_per_s": -0.4, "Vzz_1e21_V_per_m2": -3.6, "asymmetry": 0.59, "Vzz_axis": "at 40° to its shortest bond (to Au)"}, "Au6": {"isomer_shift_mm_per_s": null, "quadrupole_splitting_mm_per_s": -1.07, "Vzz_1e21_V_per_m2": -9.87, "asymmetry": 0.35, "Vzz_axis": "along a"}, "Au7": {"isomer_shift_mm_per_s": null, "quadrupole_splitting_mm_per_s": -0.97, "Vzz_1e21_V_per_m2": -8.63, "asymmetry": 0.58, "Vzz_axis": "at 90° to its shortest bond (to Al)"}}}, "ground_state": {"method": "r²SCAN", "program": "dft", "energy_above_hull_meV_per_atom": 31, "magnetic_order": "none"}, "notes_on_the_results": {"notes": ["The parameters are for atoms at rest. Velocities are for the γ ray of 77.3 keV. The splitting has the sign of eQVzz, for the ground level's tabulated quadrupole moment Q of +547 mb (Stone, IAEA, INDC(NDS)-0833, 2021). A site's number counts its element's sites in the structure's order.", "At Au1 the isomer shift comes out as −0.44 mm/s.", "At Au1, a coarser mesh of k-points changes the quadrupole splitting by 0.03 mm/s.", "At Au2 the isomer shift comes out as −0.63 mm/s.", "At Au3 the isomer shift comes out as −0.70 mm/s.", "At Au3, a coarser mesh of k-points changes the quadrupole splitting by 0.04 mm/s.", "At Au4 the isomer shift comes out as −0.20 mm/s.", "At Au5 the isomer shift comes out as −0.58 mm/s.", "At Au6 the isomer shift comes out as +0.24 mm/s.", "At Au7 the isomer shift comes out as +0.21 mm/s.", "By Löwdin's projections in the DFT code, Au2's d orbitals hold 9.79 electrons, and dxy + dx²−y² − (dxz + dyz)/2 − dz² is +0.02, with z along the axis of Vzz; Au6's d orbitals hold 9.71 electrons, and dxy + dx²−y² − (dxz + dyz)/2 − dz² is −0.04, with z along the axis of Vzz; Au7's d orbitals hold 9.73 electrons, and dxy + dx²−y² − (dxz + dyz)/2 − dz² is −0.03, with z along the axis of Vzz. These counts move charge from anions to cations, so they compare only between sites with like neighbours, and to about 0.03 electron. A positive imbalance makes Vzz more positive, but uneven p orbitals, which aren't counted, often outweigh it.", "The isomer shift is against a source in Pt, from the density at the nucleus by a straight line that is fitted to the measured shifts of 12 sites. It misses those by nearly a fifth of their range, so the shift isn't given as a value.", "The remaining notes are on the crystal's structure and ground state.", "The crystal's relaxation moved far from the starting structure.", "Started from a learned potential's guess instead, DFT relaxes the crystal into another form, with space group P4/mmm and 17.56 Å³ per atom, which is 5 meV per atom lower, and which the energy above the hull doesn't count."]}, "run_times": {"this_property": ["r²SCAN single point with electric field gradients (16 atoms, 648 k-points): 4.1 min on 4 vCPUs (Intel Xeon).", "r²SCAN single point with electric field gradients on a coarser k-mesh as a check (16 atoms, 360 k-points): 76 s on 4 vCPUs (Intel Xeon).", "r²SCAN single point (16 atoms, 810 k-points): 92 s on 16 vCPUs (Intel Xeon).", "Together these used 46 vCPU-minutes."]}}